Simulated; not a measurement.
{"material": "amorphous Zr₅₄Ta₂₄Ti₂₂ oxide", "nominal_atomic_percent": {"O": 67.95, "Ta": 7.69, "Ti": 7.05, "Zr": 17.31}, "how_its_cells_were_made": "The learned potential PET-MAD-S 1.6 cooled 6 melts of about 102 atoms (starting temperature 3500 to 4400 K) at 78 to 97 K/ps, with its pressure corrected to DFT's, to 45% of their starting temperature, and then to 300 K in a few ps. VASP, in r²SCAN+rVV10 without spin, then relaxed each glass's atoms and volume at 0 K. Springs kept the hot anions from pairing. So fast a quench leaves more disorder than a real glass has, and the composition may really crystallise or unmix.", "cell": "Number 1 of 6. One cell's values scatter about the glass's.", "atoms_in_the_cell": {"O": 68, "Ta": 8, "Ti": 7, "Zr": 17}, "structure": {"method": "A learned potential's quench, last relaxed in r²SCAN+rVV10 by our DFT code.", "cubic_cell_side_angstrom": 10.895, "positions_angstrom": {"O": [[9.55, 9.7, 3.77], [9.96, 1.01, 10.02], [3.68, 8.43, 3.12], [10.31, 0.14, 6.97], [3.82, 4.76, 5.59], [5.83, 8.3, 9.4], [4.3, 0.33, 2.35], [8.65, 2.81, 0.6], [9.74, 4.4, 2.86], [0.75, 10.3, 9.74], [8.93, 5.22, 0.23], [8.71, 3.37, 5.59], [3.16, 7.88, 5.54], [7.24, 9.3, 5.27], [5.43, 2.6, 7.23], [8.44, 7.06, 4.31], [8.75, 2.39, 8.12], [4.99, 5.52, 8.48], [9.6, 10.63, 1.43], [0.32, 2.1, 1.68], [9.17, 8.48, 9.68], [6.15, 5.81, 0.1], [1.6, 10.88, 1.13], [5.97, 3.13, 1.54], [1.92, 1.09, 3.54], [9.66, 5.6, 6.02], [9.98, 5.85, 8.62], [1.72, 4.35, 1.55], [2.99, 1.78, 6.11], [3.41, 7.55, 8.7], [2.21, 8.39, 0.18], [4.91, 10.36, 4.9], [0.19, 7.93, 5.2], [7.12, 9.65, 0.45], [2.85, 2.26, 0.75], [2.2, 1.48, 9.39], [5.49, 7.33, 6.41], [7.26, 0.06, 3.06], [2.91, 10.3, 8.06], [4.19, 5.46, 2.16], [0.04, 3.11, 6.82], [9.03, 7.85, 1.54], [4.46, 7.6, 0.77], [4.41, 10.47, 10.77], [7.12, 3.59, 9.75], [1.46, 3.66, 4.27], [6.52, 1.14, 10.63], [9.35, 8.48, 7.03], [4.56, 2.73, 9.74], [7.13, 4.37, 7.27], [7.93, 10.81, 9.01], [10.34, 1.32, 4.4], [3.27, 5.53, 10.44], [6.66, 4.19, 4.6], [1.68, 5.76, 6.81], [5.45, 6.45, 3.92], [0.51, 6.14, 0.46], [1.39, 9.42, 3.1], [5.35, 0.16, 8.24], [3.76, 2.84, 3.2], [0.76, 8.3, 8.3], [6.46, 8.34, 2.71], [0.59, 3.22, 10.26], [2.84, 3.55, 8.06], [7.2, 5.42, 2.37], [7.83, 1.14, 5.91], [5.7, 1.87, 4.75], [1.68, 6.57, 3.15]], "Ta": [[6.1, 10.16, 9.7], [0.91, 1.18, 10.71], [9.79, 1.67, 6.09], [8.17, 9.51, 1.94], [2.21, 9.03, 9.19], [7.24, 4.32, 0.79], [8.2, 1.78, 9.87], [9.07, 8.54, 5.15]], "Ti": [[5.74, 6.78, 2.05], [1.9, 2.86, 2.74], [6.83, 2.86, 5.93], [5.72, 3.86, 8.53], [6.71, 0.15, 4.71], [1.85, 7.98, 4.15], [4.84, 6.84, 9.96]], "Zr": [[8.55, 5.05, 4.22], [9.86, 9.98, 8.7], [4.8, 4.5, 3.85], [3.82, 6.48, 6.9], [10.57, 4.13, 1.04], [0.01, 6.89, 7.04], [0.14, 0.12, 2.84], [9.73, 7.01, 10.78], [4.78, 1.62, 0.83], [2.61, 3.66, 10.08], [2.49, 6.36, 1.28], [5.24, 8.3, 4.71], [9.15, 4.37, 7.56], [3.72, 1.36, 8.0], [3.24, 9.62, 1.58], [3.77, 1.07, 4.32], [1.95, 3.77, 6.23]]}}, "density": {"method": "The volume that VASP's r²SCAN+rVV10 gave after the learned potential's quench.", "known_error": "It was 4% from the measured density (root mean square) in 45 oxide glasses and dense films.", "g_per_cm3": 5.68}, "thermal_conductivity": {"method": "Calculated by the harmonic theory of Allen and Feldman, in r²SCAN+rVV10 without spin, by our plane-wave PAW DFT code. That relaxed the cell's atoms again at its volume, to 0.003 eV/Å, and found its force constants by perturbation theory, at 500 eV and Γ. They were interpolated to 4×4×4 wavevectors, with the long-ranged forces of the Born charges. A mode's diffusivity sums its couplings to the others by the heat flux, and we gave that sum's delta function a Gaussian's standard deviation of 1.1 meV, which is four spacings of the lower half of the modes. The modes have Bose–Einstein statistics, and the structure is frozen at every temperature. Anharmonicity, the long free paths of sound waves, any electrons' heat and a film's interfaces are left out.", "known_error": "It usually reads low, and it failed its check on films. For about 55 bulk oxide glasses at room temperature, it gave a median 0.8 of the measured value, and 0.65 to 1.1 for eight in ten. About a quarter of those were measured as diffusivities, which we multiplied by our own heat capacities. For 19 oxide and nitride films the median was 0.8 too, but that range was 0.5 to 1.6, and it predicted the changes between one laboratory's films no better than assuming none. In–Zn and In–Ga–Zn oxides read 0.45 to 0.75, and no oxide of Hf or Zr could be checked. Other temperatures are nearly unchecked, and the cold values can be much lower still, as Si₃N₄'s was at 100 K.", "at_300_k_w_per_m_k": 0.889, "along_x_y_and_z_at_300_k_w_per_m_k": [0.882, 0.953, 0.833], "by_temperature_w_per_m_k": {"100 K": 0.425, "150 K": 0.6, "200 K": 0.729, "250 K": 0.822, "300 K": 0.889, "400 K": 0.975, "500 K": 1.02, "600 K": 1.05}}, "dielectric_response": {"method": "Perturbation theory in r²SCAN+rVV10 by our DFT code, on a shifted 2×2×2 mesh, with the ions' part from the harmonic modes at Γ. One soft mode can dominate that part in a cell.", "known_error": "These weren't themselves checked against measurements. In 356 oxide cells both constants were a median 2% above those of a method in VASP, whose static constant erred by about 25% against measured oxides. That one was 1.6 to 1.8 times too high for five of nine films with much La or Zr, and only 0.4 to 0.6 of the four highest measured constants, those of Nb₂O₅, SrTa₂O₆, LaLuO₃ and a bismuth borate.", "electronic_dielectric_constant": 4.63, "static_dielectric_constant": 24.7, "mean_born_charges_e": {"O": -2.57, "Ta": 6.19, "Ti": 4.83, "Zr": 5.39}}, "run_times": ["r²SCAN+rVV10 relaxation, perturbation theory with a field and Allen–Feldman sums in our DFT code (100 atoms): 559 s on 16 vCPUs (AMD EPYC)."]}